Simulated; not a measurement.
{"formula": "RbLiCe2Se4", "space_group": "Cmcm", "property": "magnetic ground state among collinear orders", "method": {"name": "r²SCAN+rVV10", "program": "dft", "known_error": "On compounds of Ce, Yb and the actinides in our tests, it told rightly whether a magnet has a net moment or is an antiferromagnet in 29 of 41, and gave moments to 30 of 43 that have no magnetic order. Its competing phases and elements may have used any of our builds. Put on one zero, their energies agreed within 0.13 meV per atom in nine of ten, but about one magnetic run in fifty ended in another state."}, "notes": ["The moments are spins alone, and a site's is that within a sphere whose radius is about 0.4 of its atom's shortest bond.", "r²SCAN leaves the 4f electron of trivalent Ce at the Fermi level, which can make an insulator a metal. A partly filled 4f shell has several states in r²SCAN, and a calculation can end in one that is up to 0.1 eV per atom above the lowest.", "Beside the open 4f shell of trivalent Ce, Eu or Yb, the gap in r²SCAN+rVV10 usually opens at the 4f levels, and was 4 to 8 times too narrow in our tests on five oxides.", "The moment on Ce is the spin alone, without the orbital moment, which opposes the spin and is usually larger."], "caution": "Some of these results are doubtful; see the notes after them.", "values": {"magnetic_order": "antiferromagnetic", "net_moment_μB_per_formula_unit": 0.0, "site_moments_μB": {"Ce": [1.01, -1.01]}}, "structure": {"cell": {"a": 4.351, "b": 14.469, "c": 14.871}, "sites": [["Rb", "4c", 0, 0.1079, 0.25], ["Li", "4c", 0, 0.8355, 0.25], ["Ce", "8f", 0, 0.3663, 0.0605], ["Se", "4a", 0, 0, 0], ["Se", "4c", 0, 0.425, 0.25], ["Se", "8f", 0, 0.2624, 0.6103]], "relaxed_in": "r²SCAN+rVV10", "starting_structure": "a calculated one from the Alexandria database"}, "ground_state": {"method": "r²SCAN+rVV10", "program": "dft", "energy_above_hull_meV_per_atom": 0}, "notes_on_the_results": {"notes": ["By their coarse meshes of k-points, the list's energies can be several meV off.", "Spins are opposed in all of the Ce–Ce pairs at 4.27 Å and in none at 4.35 Å. The spins form alternating (001) layers, 1.8 to 5.6 Å apart. The pairs that Se bridges at over 140° are Ce–Se–Ce at 5.64 Å (146°) and 6.09 Å (180°), all opposed.", "This is the lowest state found from 14 collinear starts. The list's distances and energies, per Ce, are from rougher runs with fewer k-points, on the structure relaxed from parallel spins. With the full k-points, and relaxed only where that promised a gain, this state lies 1.2 meV per Ce below parallel spins. Relaxing this order promised next to no gain, so its structure is the one to which the parallel start relaxed. The list leaves out further states, from −180 up."]}}